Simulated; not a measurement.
{"formula": "Cu6GeWS8", "space_group": "P6_3mc", "property": "effective masses", "method": {"name": "r²SCAN without spin–orbit coupling or phonons, as the bare bands' conductivity masses, averaged over each edge's carriers at 300 K", "program": "The DFT code and BoltzTraP2 26.3.1"}, "notes": ["A carrier's mass is the harmonic mean over directions.", "The distance to the next band is the least at one k-point, among the states within 0.1 eV of the edge.", "A density-of-states mass gives the effective density of states at 300 K, and can lie under the conductivity mass where a band isn't parabolic.", "Spin–orbit coupling on its heavy atoms can change the masses markedly.", "Spin–orbit coupling splits a degenerate valence top, and can make the holes' density-of-states mass lighter.", "The calculated cell is nearly 4 copies of a smaller one. That folds the bands, so the next band can be the same one, brought from another wavevector.", "The remaining notes are on the crystal's structure and ground state.", "r²SCAN puts Cu's and Ag's filled d levels too high, so such a compound's gap is typically 0.6 to 1.1 eV too narrow, and can close."], "caution": "Some of these results are doubtful; see the notes after them.", "structure": {"cell": {"a": 7.516, "c": 12.354}, "sites": [["Cu", "6c", 0.1615, 0.8385, 0], ["Cu", "6c", 0.4968, 0.5032, 0.2487], ["Ge", "2a", 0, 0, 0.2471], ["W", "2b", "1/3", "2/3", 0.8762], ["S", "2a", 0, 0, 0.429], ["S", "2b", "1/3", "2/3", 0.6938], ["S", "6c", 0.164, 0.836, 0.1851], ["S", "6c", 0.4969, 0.5031, 0.9363]], "relaxed_in": "r²SCAN", "starting_structure": "a measured one from the Crystallography Open Database"}, "values": {"electron_mass_mₑ": 0.55, "electron_masses_by_direction_mₑ": {"in the ab plane": 0.5, "along c": 0.71}, "electron_density_of_states_mass_mₑ": 0.44, "effective_density_of_conduction_states_at_300_K_per_cm3": 7.4e+18, "distance_to_the_next_conduction_band_eV": 0.12, "hole_mass_mₑ": 1.5, "hole_masses_by_direction_mₑ": {"in the ab plane": 1.7, "along c": 1.3}, "hole_density_of_states_mass_mₑ": 2.8, "effective_density_of_valence_states_at_300_K_per_cm3": 1.2e+20, "distance_to_the_next_valence_band_eV": 0.0}, "ground_state": {"method": "r²SCAN", "program": "dft", "energy_above_hull_meV_per_atom": 0, "magnetic_order": "none"}, "notes_on_the_results": {"notes": ["Two bands meet at the valence top.", "The gap of these bands, 1.19 eV, is well under HSE06's with spin–orbit coupling, 2.04, so their edges may be other states than the real ones, or have other shapes."], "on_the_method": {"known_error": "These bands' gap is far from HSE06's, which our tests don't cover, and a light band's mass can then be off by a factor of two or more."}}, "run_times": {"this_property": ["r²SCAN single point with band energies, 6 runs (32 atoms, 18 k-points): from 22 s (bands at 10 k-points) to 3.5 min (bands at 320 k-points) on 16 vCPUs (AMD EPYC), summing to 10 min.", "BoltzTraP2, band interpolation and Boltzmann transport (32 atoms, 17 bands, 155 irreducible k-points): 18 s on 4 vCPUs (AMD EPYC).", "Together these used 2.7 vCPU-hours."]}}